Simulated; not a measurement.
{"material": "Ga0.75Sc0.25N with In on 4.17% of the cation sites, stress-free", "series": ["Wurtzites with 2 In on cation sites, in a cell of 48 formula units, stress-free: the host changes", "Ga0.75Sc0.25N with 2 X on cation sites, in a cell of 48 formula units, stress-free: the element X changes", "Ga0.75Sc0.25N with n In on cation sites, in a cell of 48 formula units, stress-free: the number n changes"], "method": "Plane-wave PAW DFT in our DFT code, with static nuclei, in a neutral periodic cell of 48 formula units, Ga34Sc12In2N48. Structures were searched with the learned potential PET-MAD, which also proposed the steps, and relaxed on r²SCAN+rVV10's forces at the k-point (¼, ¼, ¼). Values in r²SCAN, PBEsol and LDA are each relaxed again in that functional, on its own lattice, and HSE06's are single points on the r²SCAN+rVV10 structures. Energies, gaps and charges are taken on four k-points that include Γ, after a search for lower electronic states, which also tries spin in the main method, and in the others if the gap is narrow. A gap is between the last filled and the first empty level there, a defect's included. The smooth cutoff is centred at 570 eV, or 510 eV in HSE06. The cell's size and c/a are free, and it keeps its hexagonal shape. The cations are in one fixed quasi-random arrangement. Coordinations are Hoppe's effective ones, with their weighted bond lengths. The dopants' and vacancies' sites aren't searched again in the reversed state, so it can differ in energy. Uniform reversal is a climbing elastic band on which the columns of atoms along c are held in step. The atoms are otherwise free. A barrier is its top over the starting state. That top wasn't tested for a second unstable direction, so a lower way may lie beside it. The polarisation is half the charge that a reversal moves along c, by Berry phases. Those phases, and the images' and the reversed state's energies, are at (¼, ¼, ¼). The steepest slope is the field along c at which the band's own path would run downhill throughout. Nothing is relaxed in a field, so it only estimates the intrinsic coercive field. Real films switch by nuclei and moving walls, at lower fields. The free path holds no atoms, and its barrier depends on the cell's size. It was searched with PET-MAD, on which its way between the saddles rests. The other methods have only the saddle that is highest in the main one.", "known_errors": ["The checks against measurements give mean differences, for r²SCAN+rVV10 unless another method is named. Our marks were set beforehand. A value's is in brackets, and changes between compositions or stresses have to be within 50% of their size, with 80% going the right way.", "The polarisation, against the remanent one of AlScN, AlBN, AlYN, AlGdN, GaScN and ZnMgO films: 7% off on 15 values (mark 10%); the changes are 37% off; 6 of 6 go the right way. This met our marks.", "The steepest slope of a uniform reversal's energy against its polarisation, in stress-free cells, against alloy films' coercive fields: 4.0 times as large on 9 values (mark 50%). This missed our marks. In clamped AlScN it's 6 times. Films switch by nuclei and moving walls.", "That slope's relative changes, against those of coercive fields: the changes are 39% off; 12 of 14 go the right way. This met our marks.", "Barriers have no measured values. Other dopants weren't checked, nor the effects of vacancies.", "VASP's r²SCAN+rVV10 differs by 1% on 6 barriers (of 228 meV per formula unit on average).", "In undoped crystals, on 24 barriers (of 409 meV per formula unit on average), the differences from the RPA are 3% for r²SCAN+rVV10, 4% for r²SCAN, 8% for PBEsol, 4% for LDA and 2% for HSE06.", "The free path is searched twice, the second time harder, and the lower sound one is kept. ", "Our DFT code warns that the Berry phases' mesh is coarse, but 2×2×4 k-points changed 7 polarisations by 0.2% at most.", "Another quasi-random arrangement of the dopants changed 12 uniform barriers by 4% on average, and 19 meV per formula unit at most."], "starting_state": {"r²SCAN+rVV10": {"a_A": 3.281, "c_A": 5.217, "c_over_a": 1.59, "mean_u": 0.3834, "least_and_most_buckling_of_a_column_A": [0.47, 0.68], "volume_per_cation_site_A3": 24.31, "by_element": {"Ga": {"coordination": 4.0, "bond_A": 1.956, "bader_charge_e": 1.65}, "Sc": {"coordination": 4.0, "bond_A": 2.078, "bader_charge_e": 1.9}, "In": {"coordination": 4.0, "bond_A": 2.127, "bader_charge_e": 1.55}, "N": {"coordination": 3.9, "bond_A": 1.985, "bader_charge_e": -1.71}}}, "gap_eV": {"r²SCAN+rVV10": 2.66, "HSE06": 3.48}}, "uniform_reversal": {"by the layered hexagonal structure": {"motion": "Each buckled layer flattens, and buckles the other way.", "barrier_meV_per_formula_unit": {"r²SCAN+rVV10": 266.2, "r²SCAN": 276.7, "PBEsol": 246.9, "LDA": 250.8, "HSE06": 275.0}, "polarisation_uC_per_cm2": {"r²SCAN+rVV10": 120.5, "r²SCAN": 120.2, "PBEsol": 120.6, "LDA": 122.8}, "steepest_slope_as_a_field_there_and_back_MV_per_cm": {"r²SCAN+rVV10": [25.3, 25.1], "r²SCAN": [26.2, 26.0], "PBEsol": [23.4, 23.4], "LDA": [23.9, 23.8]}, "reversed_state's_energy_meV_per_formula_unit": {"r²SCAN+rVV10": 3.9, "r²SCAN": 3.7, "PBEsol": 3.2, "LDA": 3.6}, "r²SCAN+rVV10": {"anions'_mean_travel_against_the_cations_A": 1.221, "effective_charge_of_an_anion_over_that_travel_e": -3.0, "images": {"charge_switched_uC_per_cm2": [0.0, 6.7, 16.5, 30.5, 51.9, 83.0, 121.0, 159.1, 189.8, 211.1, 224.9, 234.5, 241.0], "energy_meV_per_formula_unit": [0.0, 11.8, 46.3, 99.7, 167.4, 235.3, 266.2, 235.4, 168.5, 101.9, 49.8, 15.7, 3.9], "largest_force_left_eV_per_A": 0.03}}, "top": {"r²SCAN+rVV10": {"a_A": 3.43, "c_A": 4.591, "c_over_a": 1.339, "mean_u": 0.5007, "least_and_most_buckling_of_a_column_A": [-0.01, 0.0], "volume_per_cation_site_A3": 23.39, "by_element": {"Ga": {"coordination": 3.9, "bond_A": 1.985, "bader_charge_e": 1.68}, "Sc": {"coordination": 4.6, "bond_A": 2.121, "bader_charge_e": 1.9}, "In": {"coordination": 4.6, "bond_A": 2.158, "bader_charge_e": 1.64}, "N": {"coordination": 4.0, "bond_A": 2.022, "bader_charge_e": -1.73}}}, "gap_eV": {"r²SCAN+rVV10": 1.93, "HSE06": 2.7}}}}, "lowest_free_path_found": {"search": "PET-MAD relaxed 10 paths, towards 1 reversed state. The one that was kept, by its r²SCAN+rVV10 top, began as the route by the layered hexagonal structure, taken by single columns. It has 20 high summits in PET-MAD, of which r²SCAN+rVV10 refined 2.", "barrier_meV_per_formula_unit": {"r²SCAN+rVV10": 91.9, "r²SCAN": 87.3, "PBEsol": 85.8, "LDA": 91.0, "HSE06": 84.4}, "r²SCAN+rVV10": {"barrier_eV_per_cell": 4.41, "barrier_over_the_lowest_uniform_one": 0.35, "columns_at_the_top": {"under a fifth of the way": 8, "on their way": 1, "over four fifths of the way": 15}}, "top": {"r²SCAN+rVV10": {"a_A": 3.3, "c_A": 5.252, "c_over_a": 1.592, "mean_u": 0.537, "least_and_most_buckling_of_a_column_A": [-0.68, 0.69], "volume_per_cation_site_A3": 24.76, "by_element": {"Ga": {"coordination": 3.9, "bond_A": 1.951, "bader_charge_e": 1.65}, "Sc": {"coordination": 4.0, "bond_A": 2.082, "bader_charge_e": 1.9}, "In": {"coordination": 3.9, "bond_A": 2.121, "bader_charge_e": 1.56}, "N": {"coordination": 3.8, "bond_A": 1.981, "bader_charge_e": -1.71}}}, "gap_eV": {"r²SCAN+rVV10": 2.31, "HSE06": 3.12}}}, "changes": {"from": "GaN with Sc on 25% of the cation sites, stress-free", "the barrier to uniform reversal by the layered hexagonal structure, in meV per formula unit": {"r²SCAN+rVV10": -2.0, "r²SCAN": -2.1, "PBEsol": -1.4, "LDA": -1.3, "HSE06": -1.1, "methods_agree_on_the_sign": "too close to tell"}, "the barrier on the lowest free path found, in meV per formula unit": {"r²SCAN+rVV10": -3.5, "r²SCAN": -3.4, "PBEsol": -2.9, "LDA": -3.4, "HSE06": -3.7, "methods_agree_on_the_sign": "yes"}, "the polarisation that reverses by the layered hexagonal structure, in μC/cm²": {"r²SCAN+rVV10": -0.9, "r²SCAN": -0.9, "PBEsol": -0.9, "LDA": -0.9, "methods_agree_on_the_sign": "yes"}}, "r²SCAN+rVV10_structure_at_the_top_by_the_layered_hexagonal_structure": {"cell_A": [[10.29, 0.0, 0.0], [0.0, 11.882, 0.0], [0.0, 0.0, 9.183]], "fractional_positions": {"Ga": "0.9973 0.0048 0.9690; 0.1605 0.2524 0.9665; 0.0014 0.1638 0.2236; 0.1688 0.4088 0.2208; 0.9968 0.9995 0.4719; 0.1597 0.2491 0.4738; 0.9956 0.1650 0.7175; 0.1607 0.4177 0.7185; 0.9996 0.4970 0.9721; 0.1638 0.9240 0.2193; 0.9975 0.4980 0.4686; 0.1645 0.7531 0.4719; 0.9982 0.6693 0.7196; 0.1620 0.9194 0.7208; 0.3310 0.1701 0.2200; 0.4974 0.4109 0.2233; 0.5055 0.2472 0.4744; 0.3321 0.4981 0.9683; 0.5031 0.7459 0.9690; 0.5012 0.9207 0.2185; 0.5042 0.7527 0.4719; 0.5034 0.9164 0.7228; 0.8367 0.2483 0.9745; 0.6677 0.1615 0.2200; 0.6700 0.9979 0.4710; 0.8316 0.2440 0.4672; 0.6704 0.1598 0.7239; 0.6656 0.5050 0.9755; 0.8335 0.7494 0.9707; 0.8369 0.9221 0.2228; 0.6674 0.5004 0.4668; 0.8343 0.7533 0.4708; 0.6737 0.6747 0.7177; 0.8368 0.9171 0.7192", "Sc": "0.1600 0.7535 0.9674; 0.3303 0.0004 0.9706; 0.5045 0.2522 0.9748; 0.3341 0.9988 0.4695; 0.3292 0.1720 0.7197; 0.5059 0.4184 0.7200; 0.3365 0.6676 0.2203; 0.3287 0.4930 0.4691; 0.3351 0.6690 0.7183; 0.6730 0.9942 0.9712; 0.8317 0.4101 0.2218; 0.6661 0.6709 0.2244", "In": "0.0026 0.6677 0.2219; 0.8339 0.4154 0.7205", "N": "0.0000 0.0022 0.2213; 0.1655 0.2460 0.2212; 0.9990 0.1632 0.4685; 0.1531 0.4102 0.4702; 0.9994 0.0024 0.7201; 0.1499 0.2555 0.7200; 0.9983 0.1688 0.9732; 0.1662 0.4172 0.9700; 0.0092 0.4906 0.2196; 0.1743 0.7642 0.2156; 0.0008 0.6654 0.4743; 0.1565 0.9146 0.4710; 0.0080 0.5082 0.7216; 0.1588 0.7563 0.7251; 0.9888 0.6598 0.9673; 0.1555 0.9253 0.9699; 0.3334 0.0051 0.2220; 0.4998 0.2459 0.2213; 0.3324 0.1762 0.4764; 0.5099 0.4105 0.4749; 0.3333 0.9943 0.7197; 0.5130 0.2437 0.7278; 0.3241 0.1744 0.9644; 0.5003 0.4254 0.9688; 0.3326 0.4882 0.2259; 0.4997 0.7617 0.2236; 0.3327 0.6731 0.4714; 0.5100 0.9149 0.4710; 0.3249 0.4946 0.7126; 0.5118 0.7549 0.7181; 0.3386 0.6620 0.9688; 0.4994 0.9062 0.9710; 0.6682 0.9984 0.2201; 0.8339 0.2375 0.2287; 0.6657 0.1616 0.4668; 0.8314 0.4151 0.4673; 0.6693 0.9971 0.7228; 0.8314 0.2375 0.7137; 0.6792 0.1675 0.9774; 0.8318 0.4143 0.9755; 0.6549 0.4951 0.2199; 0.8323 0.7636 0.2280; 0.6686 0.6661 0.4692; 0.8339 0.9185 0.4745; 0.6670 0.5165 0.7232; 0.8368 0.7538 0.7140; 0.6700 0.6691 0.9736; 0.8454 0.9102 0.9681"}}, "run_times": ["one route's r²SCAN+rVV10 relaxations and elastic bands in our DFT code, with starts and steps from PET-MAD (96 atoms): 421 s on 8 vCPUs (AMD EPYC).", "a search for paths with PET-MAD, and its r²SCAN+rVV10 saddles in our DFT code, 2 runs (96 atoms): 3,689 to 7,322 s each on 8 vCPUs (AMD EPYC, Intel Xeon).", "r²SCAN+rVV10 single points in our DFT code, with a search for lower electronic states and Bader charges (96 atoms): 1,348 s on 8 vCPUs (AMD EPYC).", "the phases, bands and saddle relaxed again in r²SCAN, in our DFT code, with steps from PET-MAD (96 atoms): 776 s on 8 vCPUs (Intel Xeon).", "r²SCAN single points in our DFT code, with a search for lower electronic states (96 atoms): 612 s on 8 vCPUs (Intel Xeon).", "the phases, bands and saddle relaxed again in PBEsol, in our DFT code, with steps from PET-MAD (96 atoms): 379 s on 8 vCPUs (AMD EPYC).", "PBEsol single points in our DFT code, with a search for lower electronic states (96 atoms): 96 s on 8 vCPUs (AMD EPYC).", "the phases, bands and saddle relaxed again in LDA, in our DFT code, with steps from PET-MAD (96 atoms): 395 s on 8 vCPUs (AMD EPYC).", "LDA single points in our DFT code, with a search for lower electronic states (96 atoms): 118 s on 8 vCPUs (AMD EPYC 9755).", "HSE06 single points in our DFT code, with a search for lower electronic states (96 atoms): 1,608 s on 16 vCPUs (Intel Xeon).", "r²SCAN+rVV10 single points in our DFT code, with a search for lower electronic states and Berry phases (96 atoms): 1,271 s on 8 vCPUs (Intel Xeon).", "r²SCAN single points in our DFT code, with a search for lower electronic states and Berry phases (96 atoms): 514 s on 8 vCPUs (AMD EPYC).", "PBEsol single points in our DFT code, with a search for lower electronic states and Berry phases (96 atoms): 250 s on 8 vCPUs (Intel Xeon).", "LDA single points in our DFT code, with a search for lower electronic states and Berry phases (96 atoms): 395 s on 8 vCPUs (Intel Xeon)."]}